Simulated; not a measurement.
{"formula": "Ba2SrIn", "space_group": "P4mm", "property": "Bader charges", "method": {"name": "r²SCAN, with Bader's analysis of the density", "program": "our DFT code", "known_error": "In our tests on over 100 crystals, our DFT code's and VASP's mean charges of an element differed by 0.01 e in the median, and by about 0.3 e at most, in perchlorates, where our DFT code's match a calculation with all the electrons."}, "notes": ["Sites are numbered by element in the order of the structure's list, and are given only where an element's atoms differ by 0.05 e or more.", "A Bader charge is not an oxidation state: in a salt it's usually smaller, and in an alloy it also counts how the atoms share the space.", "Our own script averages the atoms' charges, and gives any maximum of the density on a bond between two like atoms of a non-metal or metalloid to those atoms.", "Electrons between the atoms, as in an electride, count as an atom's unless the density has a maximum there."], "caution": "The crystal's structure or ground state is in some doubt; see the notes after the results.", "values": {"mean_charges_e": {"Ba": 0.47, "Sr": 0.84, "In": -1.77}, "charges_of_unlike_sites_e": {"Ba1": 0.87, "Ba2": 0.06}, "mean_basin_volumes_Å3": {"Ba": 53.2, "Sr": 36.1, "In": 57.3}}, "structure": {"cell": {"a": 4.172, "c": 11.472}, "sites": [["Ba", "1a", 0, 0, 0], ["Ba", "1b", 0.5, 0.5, 0.3355], ["Sr", "1a", 0, 0, 0.6457], ["In", "1b", 0.5, 0.5, 0.8088]], "relaxed_in": "r²SCAN", "starting_structure": "a calculated one from the Alexandria database"}, "ground_state": {"method": "r²SCAN", "program": "our DFT code", "energy_above_hull_meV_per_atom": 49, "magnetic_order": "antiferromagnetic"}, "notes_on_the_results": {"notes": ["The remaining notes are on the crystal's structure and ground state.", "Only some starts reach its moments, and DFT often gives such a metal moments that the real one lacks, so this one's may not be real.", "Against the structure on which the magnetic orders were first compared, the lowest one's relaxation strains the crystal by up to 2.8%."]}, "run_times": {"this_property": ["Our DFT code, r²SCAN single point with Bader charges (8 atoms, 288 k-points, spin-polarised): 55 s on 16 vCPUs (Intel Xeon)."]}}